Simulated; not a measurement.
{"formula": "Ba(NH3)2(BH4)2", "space_group": "Pnc2", "property": "Bader charges", "method": {"name": "r²SCAN+rVV10, with Bader's analysis of the density", "program": "our DFT code", "known_error": "In our tests on over 100 crystals, our DFT code's and VASP's mean charges of an element differed by 0.01 e in the median, and by about 0.3 e at most, in perchlorates, where our DFT code's match a calculation with all the electrons."}, "notes": ["Sites are numbered by element in the order of the structure's list, and are given only where an element's atoms differ by 0.05 e or more.", "A Bader charge is not an oxidation state: in a salt it's usually smaller, and in an alloy it also counts how the atoms share the space.", "Our own script averages the atoms' charges, and gives any maximum of the density on a bond between two like atoms of a non-metal or metalloid to those atoms.", "The remaining notes are on the crystal's structure and ground state.", "The gap in r²SCAN+rVV10 is typically 20 to 30% too narrow, by our tests."], "values": {"mean_charges_e": {"Ba": 1.62, "B": 1.77, "N": -1.19, "H": -0.2}, "charges_of_unlike_sites_e": {"H1": -0.64, "H2": -0.65, "H3": 0.4, "H4": -0.64, "H5": -0.65, "H6": 0.39, "H7": 0.4}, "mean_basin_volumes_Å3": {"Ba": 25.9, "B": 3.7, "N": 19.0, "H": 7.8}}, "structure": {"cell": {"a": 6.652, "b": 6.598, "c": 8.256}, "sites": [["Ba", "2a", 0, 0, 0.0142], ["B", "4c", 0.2265, 0.2538, 0.2597], ["N", "4c", 0.3136, 0.6999, 0.0123], ["H", "4c", 0.1187, 0.1458, 0.6699], ["H", "4c", 0.1164, 0.1536, 0.3486], ["H", "4c", 0.2667, 0.5661, 0.964], ["H", "4c", 0.333, 0.1393, 0.1818], ["H", "4c", 0.3293, 0.1305, 0.8404], ["H", "4c", 0.3646, 0.6649, 0.125], ["H", "4c", 0.4387, 0.7596, 0.449]], "relaxed_in": "r²SCAN+rVV10", "starting_structure": "a measured one from the Crystallography Open Database"}, "ground_state": {"method": "r²SCAN+rVV10", "program": "our DFT code", "energy_above_hull_meV_per_atom": 2, "magnetic_order": "none"}, "notes_on_the_results": {"notes": ["The remaining notes are on the crystal's structure and ground state.", "Its volume ends 9% smaller than in the measured structure from which it began. The calculation leaves out thermal and zero-point expansion."]}, "run_times": {"this_property": ["Our DFT code, r²SCAN+rVV10 single point with Bader charges (38 atoms, 96 k-points): 14 s on 16 vCPUs (AMD EPYC)."]}}